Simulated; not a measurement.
{"formula": "MnAl2", "space_group": "P4/mmm", "property": "relaxed structure and formation energy", "method": {"name": "r²SCAN", "program": "dft", "known_error": "On magnetic metals in our tests, it missed measured formation enthalpies by 0.08 eV per atom and volumes by 2% on average. Its competing phases and elements may have used any of our builds. Put on one zero, their energies agreed within 0.13 meV per atom in nine of ten, but about one magnetic run in fifty ended in another state."}, "notes": ["A learned potential took the relaxation's first steps, and DFT finished it. No distortion of lower symmetry was looked for, except any that an order of spins or orbitals brings, so the crystal may be unstable against one.", "The hull is built from a list of measured and predicted phases of these elements, in the same method. Most of those were relaxed by a learned potential and then loosely by DFT, which in a few left the potential's cell as it was.", "In our tests the cohesive energies of 22 transition metals missed by 0.4 eV per atom on average, and a compound carries its elements' errors in proportion.", "The states at the Fermi level are averaged over about 0.1 eV.", "The formation energy is relative to antiferromagnetic δ-Mn (lower in r²SCAN than its usual form) and fcc Al.", "r²SCAN can give a metal moments that are too large, or that the real one lacks, and can choose the wrong order."], "values": {"formation_energy_eV_per_atom": -0.162, "energy_above_hull_meV_per_atom": 101, "cohesive_energy_eV_per_atom": 3.63, "band_gap_eV": 0.0, "states_at_fermi_level_per_eV_per_atom": 0.58, "unenhanced_sommerfeld_coefficient_mJ_per_K2_per_mol_of_atoms": 1.37, "density_g_per_cm3": 3.69, "volume_Å3_per_atom": 16.34, "magnetic_order": "antiferromagnetic", "kind_of_order_is_decided_in_this_method": true, "net_moment_μB_per_formula_unit": 0.0, "dimensions_of_bonding": 3, "is_polar": false, "nearest_neighbours_Å": {"Mn–Al": 2.53}, "neighbours": {"Mn": "8 Al at 2.53 Å and 2 Mn at 2.66 Å", "Al": "4 Mn at 2.53 Å and 6 Al (2 at 2.66 and 4 at 3.03 Å)"}, "lowest_mixture_of_other_formulas": [{"formula": "Mn3Al5", "space_group": "I4/mmm", "share_of_atoms": 0.711, "formation_energy_eV_per_atom": -0.283, "structure_is_from": "Alexandria"}, {"formula": "Mn3Al10", "space_group": "P6_3/mmc", "share_of_atoms": 0.289, "formation_energy_eV_per_atom": -0.214, "structure_is_from": "the Materials Project"}], "energy_above_that_mixture_meV_per_atom": 101}, "structure": {"cell": {"a": 4.292, "c": 2.662}, "sites": [["Mn", "1a", 0, 0, 0], ["Al", "2e", 0, 0.5, 0.5]], "relaxed_in": "r²SCAN", "before_relaxation": {"source": "a calculated one from the Alexandria database", "space_group": "P4/mmm", "cell": {"a": 4.254, "c": 2.664}, "sites": [["Mn", "1a", 0, 0, 0], ["Al", "2e", 0, 0.5, 0.5]]}}, "notes_on_the_results": {"notes": ["Another structure of this formula, one from Alexandria in space group I4/mmm, lies 53 meV per atom below the crystal. That structure has a formation energy of −0.215 eV per atom and 14.1 Å³ per atom, and is listed with 3 atoms in its primitive cell. On its own mesh of k-points, that structure's gap is zero in r²SCAN."]}, "run_times": {"relaxation_and_ground_state": ["The learned potential PET-OMat, first guess at the structure, which DFT may not use (3 atoms): 8 s on 4 vCPUs (Intel Xeon).", "r²SCAN single point, 19 runs: from 5 s (3 atoms, 180 k-points, spin-polarised) to 52 s (12 atoms, 256 k-points, spin-polarised, light settings) on 4 vCPUs (Intel Xeon), summing to 5.2 min.", "r²SCAN single point (12 atoms, 256 k-points, spin-polarised, light settings): 8 s on 16 vCPUs (Intel Xeon).", "r²SCAN relaxation (3 atoms, 784 k-points, spin-polarised, 5 steps): 14 s on 4 vCPUs (Intel Xeon).", "r²SCAN relaxation, 2 runs (spin-polarised, 5 steps): 6 s (6 atoms, 360 k-points) and 38 s (3 atoms, 4,114 k-points) on 16 vCPUs.", "r²SCAN single point with band energies (6 atoms, 832 k-points, bands at 228 k-points, spin-polarised): 13 s on 16 vCPUs (Intel Xeon).", "Together these used 40 vCPU-minutes."]}}